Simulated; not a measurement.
{"step": "Zn(C2H5)(hfac)* → Zn(C2H5)* + hfac*", "abbreviations": {"hfac": "hexafluoroacetylacetonate, C5HO2F6"}, "face": "Rh(111)", "about": "Part of a network of reactions for the thermal atomic layer deposition of Rh on itself. The slab was cut from the crystal at rev-vdW-DF2's lattice (a = 3.811 Å), and is 6.6 Å thick, with its lowest 50% of atoms held. In rev-vdW-DF2's tests of this slab with Cl, CO and an adatom, a finer k-mesh than the energies' moved an energy of adsorption by up to 0.01 eV (0.6%), a wider cell (where the site was the same) by 0.04 eV (2.1%), and more held layers by 0.06 eV (3.0%), where the percentages are of those energies' mean size. The clean slab has no moment in rev-vdW-DF2, but r²SCAN+rVV10 has a magnetic state that is 3 meV an atom lower, which isn't used.", "method": "Plane-wave PAW DFT in our DFT code. rev-vdW-DF2 made the structures and vibrations, from starts that learned potentials proposed, and r²SCAN+rVV10, optB88-vdW and RPBE are single points on those structures. optB88-vdW is close kin to rev-vdW-DF2, so their agreement shows little, and RPBE has no dispersion, so it binds large fragments too weakly. A star marks what is adsorbed. Each fragment is alone in its cell on a clean face, where a film that grows is crowded and rough. Energies are electronic, with no zero-point energy unless they say so. The slab is Rh100, with its lowest 50 atoms held, in a cell of 1.57 nm² by 25 Å, with a dipole correction. Its k-mesh is 2×2 shifted for structures and 3×3 for energies, which are extrapolated from a Gaussian smearing of 0.2 eV. Each energy had a search for lower electronic states. rev-vdW-DF2's also tested for a magnet, and the other methods have spin only where it found one. Wavenumbers are with the slab held still, so by the reduced mass the stretch of a bond to one of its atoms is too low, by up to about half where that atom is much the lighter. Reactants and products are each at their lowest found, and apart, from runs that aren't among those timed here. Free molecules and solids were relaxed in rev-vdW-DF2 too, in cells and meshes of their own, and each method has one cutoff for them and the slab. Atoms count as bonded within 1.22 times the sum of their covalent radii plus 0.1 Å, and hollows of different stacking aren't told apart.", "search": "The learned potential PET-MAD began 32 scans, and refined the lowest, which it also tried at 24 other places. Another learned potential climbed from 32 copies of the lowest tops. DFT tried 2 of the lowest paths, and a lower one may exist. Moves between sites and conformers are taken to be faster than the step. One calculator jumped between all these structures, which is the likely cause of any warning on its trajectory's energy.", "known_errors": ["Against 15 barriers of small molecules on Ru, Rh, Ir and NiAl, derived from measurements (three are those of functionals that match molecular beams, one of them RPBE), the mean absolute error was 0.41 eV (46% of the mean size) in rev-vdW-DF2, 0.50 (55%) in r²SCAN+rVV10, 0.35 (39%) in optB88-vdW and 0.16 (18%) in RPBE. On average rev-vdW-DF2 put the 7 from the gas 0.56 eV (77%) too low, the 5 splittings on the surface 0.29 eV (31%) too low and the 3 recombinations 0.28 eV (22%) too high. In rev-vdW-DF2, 29 differences between them of over 0.2 eV (0.87 on average) were 58% off, and 86% had the right sign. So rev-vdW-DF2 missed our pass mark (0.2 eV and 25%, with differences under 50% off and 85% right in sign). RPBE met it. Trends between faces are barely tested. No measured case had a halogen, a precursor or a large ligand, or was on Mo or a silicide.", "In all 26 whole reactions that were checked against tabulated enthalpies (of metal halides, carbonyls and RuO₄), all four methods put the way from the gaseous precursor to the film too far uphill, by a mean 1.6 to 1.9 eV a molecule (47% to 57% of the mean size). Their spread doesn't show this error, and how it's shared among the steps is unknown.", "A random 162 steps were searched again on PET-MAD alone, about three times as hard and from another seed. In rev-vdW-DF2 its top was over 0.1 eV lower (about 14% of a typical barrier) in 24, and that much higher in 11. Only 10 of the lower ones were converged saddles that lead to the products, and those were at most 0.5 eV lower.", "As a test of the program alone, VASP made r²SCAN+rVV10 single points on the same structures for 1099 steps of smaller fragments without spin. Its barriers differed from our DFT code's by a mean 0.004 eV (0.6% of their mean size), and by at most 0.03."], "outcome": "The top is a saddle that was converged on DFT's forces, with a negative curvature along its mode. DFT relaxations from its two sides gave the structures before and after it. Those could stop at 0.05 eV/Å, so either may be a shelf and no true minimum.", "top_above_the_reactants_eV": {"rev-vdW-DF2": 0.18, "r²SCAN+rVV10": 0.34, "optB88-vdW": 0.19, "RPBE": 0.01, "range": "0.33 eV, 183% of their mean size (0.16 eV without RPBE)"}, "top_above_the_free_molecule_eV": {"rev-vdW-DF2": -2.39, "r²SCAN+rVV10": -3.05, "optB88-vdW": -2.47, "RPBE": 0.14, "range": "3.19 eV, 159% of their mean size (0.66 eV without RPBE)", "signs": "differ, but only by RPBE's"}, "reaction_energy_eV": {"rev-vdW-DF2": 0.1, "r²SCAN+rVV10": 0.26, "optB88-vdW": 0.14, "RPBE": -0.22, "range": "0.48 eV, 267% of their mean size (0.16 eV without RPBE)", "signs": "differ, but only by RPBE's"}, "rates": {"about": "By transition-state theory, at kT/h over the highest in free energy of the top and the two sides, with no tunnelling, diffusion or count of equivalent paths. Where two fragments meet, a constant is per site, and is to be multiplied by both coverages. The adsorbate's atoms vibrate harmonically on a rigid slab, with imaginary modes and those under 50 cm⁻¹ raised to that, which understates the entropy of what is loosely bound.", "°C": [200, 300, 400], "forward": {"rev-vdW-DF2_zero_point_change_to_the_top_eV": 0.0, "rev-vdW-DF2_prefactor_over_the_top_at_300_°C_per_s": "7.1e+12", "log10_rate_constant_per_s": {"rev-vdW-DF2": [10.9, 11.3, 11.5], "r²SCAN+rVV10": [9.2, 9.9, 10.3], "optB88-vdW": [10.8, 11.2, 11.5], "RPBE": [12.7, 12.8, 12.8], "range": [3.5, 2.9, 2.5], "range_without_RPBE": [1.7, 1.4, 1.2]}}, "backward": {"rev-vdW-DF2_zero_point_change_to_the_top_eV": 0.0, "rev-vdW-DF2_prefactor_over_the_top_at_300_°C_per_s": "1.3e+12", "log10_rate_constant_per_s": {"rev-vdW-DF2": [11.4, 11.5, 11.6], "r²SCAN+rVV10": [11.3, 11.5, 11.6], "optB88-vdW": [11.7, 11.7, 11.8], "RPBE": [9.7, 10.2, 10.5], "range": [2.0, 1.5, 1.3], "range_without_RPBE": [0.4, 0.2, 0.2]}}, "from_the_gas": {"about": "Of an ideal gas that is trapped at every collision, and then either leaves or takes this step, on 15 sites a nm².", "collisions_per_site_and_s_at_10_Pa": [4700.0, 4200.0, 3900.0], "log10_chance_per_collision": {"rev-vdW-DF2": [0.0, 0.0, 0.0], "r²SCAN+rVV10": [0.0, 0.0, 0.0], "optB88-vdW": [0.0, 0.0, 0.0], "RPBE": [-8.3, -8.0, -7.8], "range": [8.3, 8.0, 7.8], "range_without_RPBE": [0.0, 0.0, 0.0]}}}, "in_rev-vdW-DF2": {"apart": {"Zn(C2H5)(hfac)*": "Zn to 2 Rh; O to 1 Rh (×2); C to 1 Rh (×3)", "Zn(C2H5)*": "Zn to 3 Rh", "hfac*": "O to 1 Rh; C to 1 Rh (×3); O to 2 Rh"}, "along_the_path": {"before": {"eV_against_the_top_on_the_structures_mesh": -0.11, "parting_Zn1–O9_Å": 2.12, "bonded": "Zn to 3 Rh; O to 1 Rh (×2); C to 1 Rh (×3)"}, "top": {"eV_against_the_top_on_the_structures_mesh": 0.0, "parting_Zn1–O9_Å": 2.7, "bonded": "Zn to 3 Rh; O to 2 Rh; C to 1 Rh (×3); O to 1 Rh"}, "after": {"eV_against_the_top_on_the_structures_mesh": -0.09, "parting_Zn1–O9_Å": 3.64, "bonded": "Zn to 3 Rh; O to 2 Rh; C to 1 Rh (×3); O to 1 Rh"}}, "at_the_top": {"bonds_to_the_slab_Å": {"Zn1–Rh(s)": [2.56, 2.6, 2.95], "O9–Rh(s)": [2.16, 2.34], "C10–Rh(s)": [2.1], "C11–Rh(s)": [2.2], "C13–Rh(s)": [2.17], "O14–Rh(s)": [2.1]}, "own_bonds_Å": {"Zn1–C2": 1.98, "C2–C5": 1.52, "O9–C10": 1.37, "C10–C11": 1.48, "C11–C13": 1.45, "C13–O14": 1.33, "C13–C15": 1.54, "C15–F16": 1.35, "C15–F17": 1.36, "C15–F18": 1.36, "C10–C19": 1.54, "C19–F20": 1.35, "C19–F21": 1.36, "C19–F22": 1.36}, "bader_charge_e": -0.72, "bader_charges_e": {"Zn1": 0.62, "C2": -0.24, "C5": 0.04, "O9": -0.97, "C10": 0.52, "C11": -0.09, "C13": 0.62, "O14": -1.01, "C15": 1.73, "F16": -0.62, "F17": -0.64, "F18": -0.64, "C19": 1.74, "F20": -0.64, "F21": -0.62, "F22": -0.64}, "work_function_eV": {"clean": 5.42, "with_it": 5.45}, "d_band_centre_of_the_bonded_atoms_when_clean_eV": -1.77, "largest_move_of_a_slab_atom_Å": 0.17, "wavenumbers_cm-1": "28i 23i 45 50 55 57 61 62 65 81 90 102 125 150 191 211 226 227 229 236 295 305 354 360 402 434 446 481 489 509 542 556 611 612 638 681 722 764 787 889 891 923 962 998 1004 1053 1061 1085 1093 1108 1154 1185 1198 1205 1270 1360 1387 1402 1438 1447 2914 2946 2990 2996 3031 3056", "structure_Å": "Zn1 0.00 0.00 2.16; C2 0.19 0.28 4.10; H3 -0.60 1.01 4.36; H4 1.16 0.78 4.20; C5 0.10 -0.99 4.92; H6 0.26 -0.77 5.99; H7 -0.88 -1.48 4.83; H8 0.87 -1.72 4.63; O9 -1.20 -2.40 1.81; C10 -1.04 -3.75 2.00; C11 0.31 -4.33 2.13; H12 0.29 -5.33 2.59; C13 1.61 -3.69 2.17; O14 1.87 -2.40 2.03; C15 2.64 -4.40 3.08; F16 2.49 -3.96 4.35; F17 2.51 -5.75 3.11; F18 3.92 -4.12 2.72; C19 -2.02 -4.28 3.06; F20 -3.29 -3.84 2.86; F21 -1.65 -3.86 4.30; F22 -2.05 -5.63 3.10; Rh(s) 1.33 0.30 -0.01; Rh(s) -0.07 -2.01 0.00; Rh(s) -1.42 0.31 0.00; Rh(s) -2.73 -2.06 0.07; Rh(s) -1.42 -4.45 0.05; Rh(s) 1.30 -4.46 0.17; Rh(s) 2.62 -2.08 0.10"}}, "notes": ["Whatever has over nine atoms other than H is in a wider cell than the rest. Each energy is taken against its own cell's clean slab.", "In RPBE the reactant lies above the free molecule at this structure, so that method's rates here mean little.", "No barrier was sought between the gas and its adsorbed state."], "run_times": ["a search for a fragment's poses with the learned potential PET-MAD (122 atoms): 1,113 s on 16 vCPUs (AMD EPYC).", "a search for a step's saddles with the learned potential PET-MAD (122 atoms): 2,817 s on 16 vCPUs (AMD EPYC).", "rev-vdW-DF2 search for a saddle and its ends in our DFT code, with the learned potential PET-MAD choosing the steps (122 atoms): 1,648 s on 16 vCPUs (AMD EPYC).", "rev-vdW-DF2 relaxation of a slab in our DFT code (100 atoms): 59 s on 16 vCPUs (AMD EPYC).", "rev-vdW-DF2 single point on a slab in our DFT code, with a search for lower electronic states, 3 runs (100 to 122 atoms): 37 to 1,353 s each on 16 vCPUs (AMD EPYC, Intel Xeon).", "r²SCAN+rVV10 single point on a slab in our DFT code, with a search for lower electronic states, 2 runs (100 to 122 atoms): 352 to 509 s each on 16 vCPUs (AMD EPYC).", "optB88-vdW single point on a slab in our DFT code, with a search for lower electronic states, 2 runs (100 to 122 atoms): 75 to 123 s each on 16 vCPUs (AMD EPYC).", "RPBE single point on a slab in our DFT code, with a search for lower electronic states, 2 runs (100 to 122 atoms): 57 to 142 s each on 16 vCPUs (AMD EPYC).", "searches for saddles and their ends with a learned potential, and not DFT (122 atoms): 54 s on one shared H100.", "rev-vdW-DF2 force constants of an adsorbate by finite differences in our DFT code, 4 runs (122 atoms): 1,209 to 6,663 s each on 16 vCPUs (AMD EPYC, Intel Xeon)."]}